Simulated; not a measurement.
{"formula": "K2AgSb3O9", "space_group": "Pn-3", "property": "point defect", "of": {"defect": "Si on Sb's site"}, "method": {"name": "HSE06 supercell at one k-point, with the atoms held where r²SCAN left them after a search in PBEsol, and corrected for its size", "program": "VASP 6.6.1, with our DFT code for the band gap and the permittivities, and pydefect 0.10.1 for the correction", "known_error": "Only two deep acceptors' levels were checked, which were 0.06 and 0.13 eV deeper than measured; it binds localised holes less deeply than our study in r²SCAN, by up to 2 eV in the widest gaps."}, "notes": ["Charges from +1 to −1 were calculated, in a supercell of 60 atoms whose images lie 9.5 Å apart. There, at one mean-value k-point, away from Γ, VASP relaxed nine defect structures with PBEsol, and then, with r²SCAN, the best at each charge that the defect held. A relaxation stops, often at its first step in the second functional, once it is predicted to gain under 4 meV more in the first or 8 meV in the second, and that gain is counted. One that runs out of steps may have up to 50 meV left. The size correction (after Kumagai and Oba) uses a static permittivity of 9.4.", "Only the nearest neighbours are listed, so longer bonds may be left out.", "The remaining notes are on the crystal's structure and ground state.", "r²SCAN puts Cu's and Ag's filled d levels too high, so such a compound's gap is typically 0.8 to 1.5 eV too narrow, and can close.", "With spin–orbit coupling a gap in r²SCAN is usually too narrow, so it needn't be nearer the real one than the gap without."], "caution": "Some of these results are doubtful; see the notes after them.", "values": {"host_band_gap_eV": 2.92, "stable_charges": [0, -1], "further_charges_may_be_stable": true, "transition_levels": [{"charges": "0/-1", "above_valence_band_eV": 1.03, "below_conduction_band_eV": 1.88}]}, "structure": {"origin_choice": 2, "cell": {"a": 9.528}, "sites": [["K", "8e", 0.3976, 0.3976, 0.3976], ["Ag", "4b", 0, 0, 0], ["Sb", "12g", 0.0912, 0.75, 0.25], ["O", "12f", 0.612, 0.25, 0.25], ["O", "24h", 0.0393, 0.0897, 0.7506]], "relaxed_in": "r²SCAN", "starting_structure": "a guess, made by putting other elements into another crystal's structure, and relaxing or resizing it with learned potentials"}, "ground_state": {"method": "r²SCAN", "program": "our DFT code", "energy_above_hull_meV_per_atom": 0, "magnetic_order": "none"}, "notes_on_the_results": {"notes": ["VASP then ran HSE06 on three of the defect's structures and on the perfect cell, with the atoms held. Those are the states that were stable in r²SCAN or might become so, and the hybrid hasn't tested any other charge. The valence-band top is the perfect cell's highest level, moved by r²SCAN's step from its k-point to the true top, and the gap of 2.9 eV is HSE06's by our DFT code. These values leave out spin–orbit coupling, which narrows the ground state's gap by 0.10 eV.", "As the Fermi level rises through the gap, the defect's charge goes from 0 to −1. (0/−1) lies 1.03 eV above the valence-band top and 1.88 eV below the conduction-band bottom. No positive state was found to be stable in the gap (but no starting structure put a second hole into the first one's distortion).", "Counting from the valence-band top, the study from r²SCAN's energies, in the same gap, has (0/−1) at 1.60 eV. That study's energy at a charge of 0 isn't plain r²SCAN's, whose self-interaction tends to spread a carrier. The trapped hole's energy is taken from its orbital, as calculated in the same structure without that carrier.", "At a charge of −1, it has 6 O at 1.81 to 1.89 Å, where Sb had 6 O at 1.97 to 2.01 Å. At a charge of 0, with one unpaired electron and 84% of the atoms' spin on one Ag and two O, it has 6 O at 1.77 to 2.00 Å, where Sb had 6 O at 1.97 to 2.01 Å.", "With self-interaction taken out, the study in r²SCAN traps a hole 1.60 eV from the valence-band top, at a charge of 0. Methods can differ by half an eV or more on such a carrier, even on one structure.", "At a charge of +1, r²SCAN's own state would be stable. It is left out, since this method can't put a further hole's energy on the same footing as the trapped first one's, so the defect may well turn positive.", "HSE06 often makes so wide a gap too narrow, by a few tenths of an eV or, in the widest, by over 2 eV, so levels may lie further from one edge or both than is given, and one just inside the true gap may be missed.", "The remaining notes are on the crystal's structure and ground state.", "The ground state's band edges weren't searched for again with spin–orbit coupling, so its gap with that may be too wide."]}, "run_times": {"this_property": ["Our DFT code, r²SCAN single point (60 atoms, 3×3×3 k-mesh): 11 s on 16 vCPUs (Intel Xeon).", "Our DFT code, HSE06 single point (60 atoms, 2×2×2 k-mesh): 3.0 min on 32 vCPUs (Intel Xeon).", "Our DFT code, r²SCAN single point with band energies (60 atoms, 3×3×3 k-mesh, bands at 4 k-points): 13 s on 16 vCPUs (Intel Xeon).", "Our DFT code, r²SCAN DFPT Γ-point phonons, permittivity and Born charges with their ground state (60 atoms, 3×3×3 k-mesh, further k-points of its own for the field's response): 6.6 min on 16 vCPUs (Intel Xeon).", "pydefect, finite-size charge corrections, 16 runs: 2 to 11 s each on 4 vCPUs, summing to 43 s.", "Its runs, timed or not, include those on the perfect crystal, and the semilocal search for the defect's structures."]}}